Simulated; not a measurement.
{"formula": "Ba2SrO3", "space_group": "Immm", "property": "Bader charges", "method": {"name": "r²SCAN, with Bader's analysis of the density", "program": "our DFT code", "known_error": "In our tests on over 100 crystals, our DFT code's and VASP's mean charges of an element differed by 0.01 e in the median, and by about 0.3 e at most, in perchlorates, where our DFT code's match a calculation with all the electrons."}, "notes": ["A Bader charge is not an oxidation state: in a salt it's usually smaller, and in an alloy it also counts how the atoms share the space.", "Our own script averages the atoms' charges, and gives any maximum of the density on a bond between two like atoms of a non-metal or metalloid to those atoms.", "The remaining notes are on the crystal's structure and ground state.", "The gap in r²SCAN is typically 20 to 30% too narrow, by our tests."], "values": {"mean_charges_e": {"Ba": 1.47, "Sr": 1.55, "O": -1.5}, "mean_basin_volumes_Å3": {"Ba": 24.4, "Sr": 17.8, "O": 17.6}}, "structure": {"cell": {"a": 3.813, "b": 5.417, "c": 11.556}, "sites": [["Ba", "4i", 0, 0, 0.3346], ["Sr", "2a", 0, 0, 0], ["O", "2d", 0.5, 0, 0.5], ["O", "4j", 0.5, 0, 0.154]], "relaxed_in": "r²SCAN", "starting_structure": "a calculated one from the Alexandria database"}, "ground_state": {"method": "r²SCAN", "program": "our DFT code", "energy_above_hull_meV_per_atom": 21, "magnetic_order": "none"}, "run_times": {"this_property": ["Our DFT code, r²SCAN single point with Bader charges (6 atoms, 320 k-points): 8 s on 4 vCPUs (AMD EPYC)."]}}